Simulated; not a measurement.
{"formula": "Ca5Au2", "space_group": "C2/c", "property": "Mössbauer parameters", "of": {"nucleus": "197Au"}, "method": {"name": "r²SCAN", "program": "dft", "known_error": "Those of linear gold(I) were 11 to 38% too small, and those of square-planar gold(III) up to 1.9 mm/s off, most of all where the measured one is near zero."}, "notes": ["Spin–orbit coupling is left out, which can move the gradients at and beside Au. In our tests it moved some heavy elements' by next to nothing, and Bi's in Bi₂Se₃ by over half.", "The line was fitted to shifts from −1.47 to +2.45 mm/s, so one outside that range may be further off."], "values": {"sites": {"Au": {"isomer_shift_mm_per_s": null, "quadrupole_splitting_mm_per_s": 1.1, "Vzz_1e21_V_per_m2": 9.85, "asymmetry": 0.56, "Vzz_axis": "at 16° to its shortest bond (to Ca)"}}}, "structure": {"cell": {"a": 16.781, "b": 6.917, "c": 7.717, "beta": 97.73}, "sites": [["Ca", "4e", 0, 0.0744, 0.25], ["Ca", "8f", 0.0911, 0.3945, 0.921], ["Ca", "8f", 0.2178, 0.0799, 0.3162], ["Au", "8f", 0.1107, 0.2087, 0.5817]], "relaxed_in": "r²SCAN", "starting_structure": "a measured one from the Crystallography Open Database"}, "ground_state": {"method": "r²SCAN", "program": "dft", "energy_above_hull_meV_per_atom": 0, "magnetic_order": "none"}, "notes_on_the_results": {"notes": ["The parameters are for atoms at rest. Velocities are for the γ ray of 77.3 keV. The splitting has the sign of eQVzz, for the ground level's tabulated quadrupole moment Q of +547 mb (Stone, IAEA, INDC(NDS)-0833, 2021).", "At Au the isomer shift comes out as +7.18 mm/s.", "By Löwdin's projections in the DFT code, Au's d orbitals hold 9.68 electrons, and dxy + dx²−y² − (dxz + dyz)/2 − dz² is +0.01, with z along the axis of Vzz. These counts move charge from anions to cations, so they compare only between sites with like neighbours, and to about 0.03 electron. A positive imbalance makes Vzz more positive, but uneven p orbitals, which aren't counted, often outweigh it.", "The isomer shift is against a source in Pt, from the density at the nucleus by a straight line that is fitted to the measured shifts of 12 sites. It misses those by nearly a fifth of their range, so the shift isn't given as a value."]}, "run_times": {"this_property": ["r²SCAN single point with electric field gradients (14 atoms, 480 k-points): 61 s on 16 vCPUs (Intel Xeon).", "r²SCAN single point with electric field gradients on a coarser k-mesh as a check (14 atoms, 216 k-points): 82 s on 4 vCPUs (Intel Xeon).", "r²SCAN single point (14 atoms, 216 k-points): 25 s on 16 vCPUs (AMD EPYC).", "Together these used 28 vCPU-minutes."]}}